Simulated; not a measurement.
{"formula": "BiAlTeO6", "space_group": "P-31c", "property": "electric field gradients and quadrupole couplings", "method": {"name": "r²SCAN", "program": "dft", "known_error": "In our tests on 74 crystals, 83 quadrupole couplings of various elements lay typically 10% from the measured ones, and within 25% four times in five, though small ones can be far off."}, "notes": ["The gradients are for atoms at rest. Vzz is the tensor's principal value of largest size. A coupling is the size of eQVzz/h, for the isotope's tabulated quadrupole moment Q (Stone, IAEA, INDC(NDS)-0833, 2021, and for Bi arXiv:2503.19488). The gradients are calculated with harder PAW data than usual, which can change the gradients at elements other than Bi by about a tenth.", "Spin–orbit coupling is left out, which can move the gradients at and beside Bi and Te. In our tests it moved some heavy elements' by next to nothing, and Bi's in Bi₂Se₃ by over half.", "The remaining notes are on the crystal's structure and ground state.", "With spin–orbit coupling a gap in r²SCAN is usually too narrow, so it needn't be nearer the real one than the gap without."], "structure": {"cell": {"a": 5.078, "c": 10.037}, "sites": [["Bi", "2b", 0, 0, 0], ["Al", "2c", "1/3", "2/3", 0.25], ["Te", "2d", "2/3", "1/3", 0.25], ["O", "12i", 0.0024, 0.3749, 0.1447]], "relaxed_in": "r²SCAN", "starting_structure": "a calculated one from the Alexandria database"}, "values": {"sites": {"Bi": {"Vzz_1e21_V_per_m2": -11.2, "asymmetry": 0.0, "Vzz_axis": "along c", "isotope": "209Bi", "quadrupole_coupling_size_MHz": 114, "highest_NQR_line_MHz": 19.0}, "Al": {"Vzz_1e21_V_per_m2": 0.49, "asymmetry": 0.0, "isotope": "27Al", "quadrupole_coupling_size_MHz": 1.73, "highest_NQR_line_MHz": 0.52}, "Te": {"Vzz_1e21_V_per_m2": 3.15, "asymmetry": 0.0}, "O": {"Vzz_1e21_V_per_m2": 10.1, "asymmetry": 0.69, "isotope": "17O", "quadrupole_coupling_size_MHz": 6.26, "highest_NQR_line_MHz": 1.74}}}, "ground_state": {"method": "r²SCAN", "program": "dft", "energy_above_hull_meV_per_atom": 0, "magnetic_order": "none"}, "notes_on_the_results": {"notes": ["By Löwdin's projections, Bi's p orbital along the axis of Vzz holds 0.49 electrons, and the two across it 0.45 each on average. These counts move charge from anions to cations, so they compare only between sites with like neighbours, and to about 0.03 electron. In our tests an imbalance of under 0.2 electron followed the gradient poorly.", "The remaining notes are on the crystal's structure and ground state.", "Without spin–orbit coupling, a wide gap in r²SCAN of an oxide of Bi is typically within about 10% of the measured edge of absorption."]}, "run_times": {"this_property": ["r²SCAN single point with electric field gradients (18 atoms, 256 k-points, 800 eV cutoff): 31 s on 4 vCPUs (AMD EPYC).", "r²SCAN single point (18 atoms, 256 k-points): 20 s on 4 vCPUs (AMD EPYC).", "Together these used 3.4 vCPU-minutes."]}}